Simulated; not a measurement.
{"material": "amorphous Zr₀.₉La₀.₁O₁.₉₅ on 4H-SiC", "family": "amorphous insulators on GaN and silicon carbide", "design": {"channel": "4H-SiC", "host": "Zr", "guest": "La", "share": 0.1, "nitrogen": 0}, "what": "one cell of amorphous Zr₀.₉La₀.₁O₁.₉₅", "formula": "La4Zr31O68", "method": "Quenched from the melt with the learned potential PET-MAD, which also gave the vibrations, and relaxed with its cell in r²SCAN (our DFT code). The gap with vibrations is from one snapshot, so its difference from the gap at rest is noisy. A gap is at Γ. It passes over one filled level for every 20 anions, and up to as many empty ones that are spread over fewer than ten atoms. The optical permittivity is from r²SCAN in VASP.", "check_against_measurements": {"summary": "Barriers for holes were compared with 18 photoemission values from three groups, mostly of simple oxides on GaN. A change of insulator within one group's values was 0.63 eV off, against 1.03 eV for predicting no change, but among the metal oxides alone it was hardly better than predicting no change. Barriers for electrons failed the same check (1.6 eV off, no better than no change), and oxynitrides, the interface's own dipole and the other properties are unchecked.", "properties": {"barrier for holes": {"bar": "missed, with an error in a change of 0.63 eV, where 0.5 was allowed and predicting no change gives 1.03", "least_change_taken_as_resolved": "0.65 eV"}}, "failed": {"barrier for electrons": "an error in a change of 1.63 eV, against a bar of 0.50 and 1.60 for predicting no change"}}, "known_limit": "Against 12 measured cases on GaN and SiC, ten of this method's conduction edges were within about 0.8 eV, as often high as low. MgO's was about 3 eV too low, and that of an oxide of Al and Ti 1.5 eV too high. So a change in the barrier for electrons between insulators was no better than predicting none.", "caveats": ["By our own rule, a cell is partly crystallised if its cations' strongest Bragg peak is over half a perfect crystal's. Glassy ones have 0.15 to 0.4 of it, and some lie between.", "The hybrid's gaps of these glasses can miss those of real films by about 2 eV either way. Silica's is 9.9 eV against a measured 8.9 (Afanas'ev and Stesmans, 2000), and MgO's barriers on GaN are 2.3 eV for holes and 0.1 for electrons, against a measured 1.2 and 2.8 (Supardan and colleagues, 2019)."], "quench_ps": 14.1, "partly_crystallised": false, "density_g_cm3": 5.189, "optical_permittivity_zz": 4.362, "gap_ev": {"r2scan": 4.23, "hse06": 5.294, "dielectric_dependent_pbe0": 5.864, "dielectric_dependent_pbe0_with_vibrations": 5.533}, "cations": {"La": {"anions_around": 7.5, "median_bond_angstrom": 2.576}, "Zr": {"anions_around": 6.161, "median_bond_angstrom": 2.104}}, "largest_force_left_ev_angstrom": 0.047, "structure_from_learned_potential": {"lattice_angstrom": [[11.265, 0.0, 0.0], [0.0, 11.265, 0.0], [0.0, 0.0, 11.265]], "sites_fractional": [["O", 0.965, 0.8111, 0.1952], ["O", 0.0524, 0.421, 0.4502], ["O", 0.5742, 0.0282, 0.9631], ["Zr", 0.9043, 0.2964, 0.3742], ["O", 0.3263, 0.9596, 0.9083], ["O", 0.5561, 0.7196, 0.3668], ["Zr", 0.2634, 0.3998, 0.81], ["O", 0.8257, 0.2652, 0.5573], ["O", 0.3793, 0.9232, 0.6617], ["Zr", 0.95, 0.9457, 0.5293], ["O", 0.5809, 0.0857, 0.2123], ["O", 0.0634, 0.9754, 0.3733], ["O", 0.8477, 0.8067, 0.5757], ["La", 0.0853, 0.6091, 0.5773], ["O", 0.2784, 0.8263, 0.3997], ["Zr", 0.5703, 0.477, 0.1307], ["O", 0.4709, 0.3248, 0.1921], ["Zr", 0.1543, 0.2825, 0.5381], ["O", 0.1386, 0.0892, 0.5798], ["Zr", 0.2984, 0.881, 0.0705], ["Zr", 0.6903, 0.8441, 0.4515], ["O", 0.8862, 0.518, 0.6432], ["Zr", 0.2901, 0.2714, 0.1129], ["O", 0.2415, 0.7478, 0.957], ["O", 0.687, 0.5818, 0.2075], ["Zr", 0.7997, 0.6794, 0.6985], ["O", 0.7874, 0.4359, 0.4169], ["O", 0.6961, 0.7909, 0.0349], ["O", 0.1952, 0.4352, 0.6494], ["O", 0.2354, 0.4046, 0.2432], ["Zr", 0.2689, 0.587, 0.0481], ["O", 0.2637, 0.7038, 0.6498], ["Zr", 0.2301, 0.9302, 0.5519], ["O", 0.2632, 0.2086, 0.8141], ["Zr", 0.075, 0.0916, 0.7627], ["O", 0.6076, 0.3928, 0.6411], ["O", 0.97, 0.123, 0.8969], ["Zr", 0.5881, 0.1994, 0.0661], ["La", 0.7356, 0.0108, 0.7932], ["O", 0.1825, 0.5472, 0.8775], ["La", 0.9076, 0.2637, 0.0324], ["Zr", 0.8855, 0.3542, 0.7093], ["Zr", 0.0003, 0.5795, 0.9279], ["Zr", 0.3833, 0.4181, 0.3509], ["O", 0.6777, 0.5735, 0.7952], ["Zr", 0.6557, 0.309, 0.4911], ["O", 0.4128, 0.5648, 0.1915], ["O", 0.7557, 0.1189, 0.0756], ["Zr", 0.5044, 0.0304, 0.5799], ["Zr", 0.5797, 0.9128, 0.1042], ["Zr", 0.595, 0.7051, 0.9035], ["Zr", 0.6028, 0.4022, 0.8209], ["O", 0.714, 0.804, 0.803], ["O", 0.5444, 0.9465, 0.4167], ["O", 0.7534, 0.2994, 0.8175], ["O", 0.9415, 0.393, 0.2264], ["O", 0.9569, 0.4173, 0.8809], ["O", 0.8779, 0.6221, 0.0451], ["O", 0.9216, 0.0271, 0.6843], ["O", 0.5358, 0.1775, 0.4636], ["O", 0.252, 0.7314, 0.183], ["O", 0.9603, 0.6818, 0.7883], ["O", 0.3082, 0.4107, 0.001], ["O", 0.5382, 0.109, 0.7376], ["O", 0.1055, 0.5561, 0.0986], ["O", 0.6589, 0.9455, 0.6102], ["Zr", 0.811, 0.7313, 0.1684], ["O", 0.4596, 0.7244, 0.7889], ["O", 0.5567, 0.4463, 0.4006], ["O", 0.4207, 0.9142, 0.2105], ["O", 0.0677, 0.2124, 0.3951], ["O", 0.0791, 0.8189, 0.5201], ["O", 0.4691, 0.7891, 0.0294], ["O", 0.0413, 0.2636, 0.691], ["O", 0.4224, 0.4548, 0.7677], ["O", 0.6841, 0.3506, 0.0672], ["O", 0.7102, 0.8921, 0.2329], ["O", 0.3447, 0.0481, 0.4753], ["O", 0.1223, 0.2177, 0.1005], ["O", 0.1577, 0.9239, 0.7363], ["O", 0.0797, 0.642, 0.357], ["Zr", 0.6935, 0.5802, 0.393], ["Zr", 0.3893, 0.7167, 0.313], ["O", 0.8154, 0.9833, 0.4166], ["O", 0.9292, 0.1477, 0.2309], ["O", 0.3166, 0.3193, 0.4756], ["O", 0.5451, 0.5373, 0.9697], ["Zr", 0.7694, 0.0679, 0.2554], ["O", 0.1667, 0.952, 0.1664], ["Zr", 0.1077, 0.1054, 0.2503], ["Zr", 0.0807, 0.4884, 0.2721], ["Zr", 0.4131, 0.1137, 0.8671], ["La", 0.4556, 0.5962, 0.6194], ["O", 0.3467, 0.5786, 0.4259], ["O", 0.5135, 0.2694, 0.9119], ["O", 0.7395, 0.2225, 0.3399], ["O", 0.2857, 0.1573, 0.2662], ["Zr", 0.2938, 0.8085, 0.7902], ["O", 0.6634, 0.6671, 0.5571], ["O", 0.8017, 0.7167, 0.3575], ["Zr", 0.4343, 0.0684, 0.3234], ["Zr", 0.1069, 0.8133, 0.2992], ["O", 0.3933, 0.1389, 0.0516]]}, "structure_after_r2scan": {"lattice_angstrom": [[11.333, 0.1, 0.099], [0.1, 11.101, -0.012], [0.099, -0.012, 11.376]], "sites_fractional": [["O", 0.9657, 0.8018, 0.1842], ["O", 0.055, 0.4194, 0.45], ["O", 0.5779, 0.0303, 0.961], ["Zr", 0.9007, 0.2939, 0.3755], ["O", 0.3324, 0.9595, 0.9115], ["O", 0.5496, 0.7181, 0.3812], ["Zr", 0.2671, 0.4014, 0.8078], ["O", 0.8254, 0.2622, 0.5576], ["O", 0.3813, 0.9349, 0.6726], ["Zr", 0.9536, 0.95, 0.5265], ["O", 0.5775, 0.0865, 0.2135], ["O", 0.0526, 0.9668, 0.362], ["O", 0.8499, 0.807, 0.5714], ["La", 0.0914, 0.6107, 0.5762], ["O", 0.2716, 0.8259, 0.3979], ["Zr", 0.5689, 0.48, 0.1265], ["O", 0.4717, 0.326, 0.1905], ["Zr", 0.1516, 0.28, 0.5357], ["O", 0.1264, 0.0731, 0.576], ["Zr", 0.3062, 0.8821, 0.0716], ["Zr", 0.6938, 0.8457, 0.4554], ["O", 0.8923, 0.5161, 0.6412], ["Zr", 0.2876, 0.2705, 0.1145], ["O", 0.2532, 0.7458, 0.96], ["O", 0.6824, 0.582, 0.2078], ["Zr", 0.8036, 0.6807, 0.6955], ["O", 0.7833, 0.4346, 0.4206], ["O", 0.6991, 0.7907, 0.0339], ["O", 0.1968, 0.4322, 0.6495], ["O", 0.2378, 0.4116, 0.2398], ["Zr", 0.2644, 0.5837, 0.0507], ["O", 0.2712, 0.7203, 0.6436], ["Zr", 0.2343, 0.9189, 0.5594], ["O", 0.2699, 0.2115, 0.8121], ["Zr", 0.0677, 0.0854, 0.7616], ["O", 0.6087, 0.398, 0.6427], ["O", 0.964, 0.1238, 0.8966], ["Zr", 0.5851, 0.1999, 0.0668], ["La", 0.7335, 0.0216, 0.7914], ["O", 0.1814, 0.5488, 0.8795], ["La", 0.903, 0.2643, 0.0339], ["Zr", 0.8856, 0.3525, 0.7089], ["Zr", 0.9988, 0.5771, 0.9258], ["Zr", 0.3842, 0.417, 0.3499], ["O", 0.6838, 0.573, 0.7945], ["Zr", 0.6539, 0.3091, 0.4947], ["O", 0.4151, 0.5669, 0.194], ["O", 0.7533, 0.1168, 0.0788], ["Zr", 0.5033, 0.0339, 0.5815], ["Zr", 0.5836, 0.9147, 0.104], ["Zr", 0.5998, 0.708, 0.8999], ["Zr", 0.6022, 0.4037, 0.8212], ["O", 0.7186, 0.8069, 0.8029], ["O", 0.547, 0.9503, 0.4186], ["O", 0.7515, 0.2936, 0.8135], ["O", 0.9397, 0.3951, 0.2319], ["O", 0.9562, 0.4138, 0.878], ["O", 0.8721, 0.6137, 0.0416], ["O", 0.9178, 0.0249, 0.6863], ["O", 0.5301, 0.1826, 0.466], ["O", 0.2538, 0.7313, 0.1827], ["O", 0.9613, 0.6789, 0.7865], ["O", 0.3085, 0.4084, 0.9997], ["O", 0.5416, 0.1181, 0.7344], ["O", 0.1005, 0.5579, 0.0996], ["O", 0.6564, 0.9451, 0.6111], ["Zr", 0.8099, 0.7274, 0.1654], ["O", 0.4674, 0.7269, 0.7847], ["O", 0.5525, 0.4475, 0.4096], ["O", 0.4231, 0.9115, 0.2139], ["O", 0.0634, 0.2067, 0.3972], ["O", 0.0796, 0.8229, 0.5361], ["O", 0.476, 0.7932, 0.0278], ["O", 0.0416, 0.2602, 0.6883], ["O", 0.4239, 0.4595, 0.7664], ["O", 0.6831, 0.3504, 0.064], ["O", 0.7096, 0.8902, 0.2324], ["O", 0.3431, 0.0445, 0.4797], ["O", 0.1205, 0.2215, 0.1047], ["O", 0.1615, 0.9248, 0.7498], ["O", 0.0784, 0.6444, 0.3575], ["Zr", 0.6906, 0.5808, 0.3912], ["Zr", 0.3884, 0.7171, 0.3153], ["O", 0.8142, 0.9841, 0.4161], ["O", 0.9259, 0.1479, 0.2323], ["O", 0.3104, 0.3149, 0.4675], ["O", 0.5454, 0.5391, 0.9665], ["Zr", 0.7663, 0.0674, 0.2566], ["O", 0.1667, 0.9527, 0.1606], ["Zr", 0.1044, 0.1043, 0.2501], ["Zr", 0.0787, 0.4887, 0.2732], ["Zr", 0.4162, 0.1149, 0.8653], ["La", 0.4652, 0.597, 0.6132], ["O", 0.3427, 0.5774, 0.4269], ["O", 0.5147, 0.2707, 0.9133], ["O", 0.7363, 0.2226, 0.3431], ["O", 0.2832, 0.154, 0.2651], ["Zr", 0.3019, 0.8109, 0.7951], ["O", 0.6694, 0.6663, 0.5577], ["O", 0.8006, 0.7137, 0.3535], ["Zr", 0.4326, 0.0675, 0.3289], ["Zr", 0.1058, 0.8109, 0.2838], ["O", 0.3933, 0.1388, 0.0496]]}, "run_times": ["r²SCAN and HSE06 on the channel's crystal in our DFT code (8 atoms): 8 s on 16 vCPUs (Intel Xeon).", "melt, quench and vibrations of the glass with PET-MAD, 6 runs (103 atoms): 1,222 to 3,414 s each on 4 vCPUs (AMD EPYC, Intel Xeon).", "r²SCAN relaxation of the glass in our DFT code, 6 runs (103 atoms): 112 to 885 s each on 16 vCPUs (AMD EPYC, Intel Xeon).", "levels of the glass in our DFT code, once with HSE06 and twice with dielectric-dependent PBE0, 6 runs (103 atoms): 249 to 346 s each on 16 vCPUs (AMD EPYC, Intel Xeon).", "melt and quench of the insulator on the channel with PET-MAD, 10 runs (283 atoms): 1,343 to 1,985 s each on 16 vCPUs (AMD EPYC).", "r²SCAN relaxation of the stack in our DFT code, 10 runs (379 atoms): 257 to 617 s each on 16 vCPUs (Intel Xeon)."]}